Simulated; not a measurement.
{"formula": "Ti3Fe8Ge", "space_group": "R3m", "property": "band gap", "method": {"name": "HSE06, without phonons or spin–orbit coupling", "program": "dft", "known_error": "In our tests HSE06 closed several narrow gaps, of up to 0.3 eV, and an optical one of 0.75 eV. A zero can also be false where the real crystal has a lower symmetry."}, "notes": ["The remaining notes are on the crystal's structure and ground state.", "r²SCAN puts the magnetic metals Cr, Fe and Co too low in energy beside many of their compounds, so one that has been made can seem unstable, most of all where that element is among its competing phases.", "r²SCAN can give a metal moments that are too large, or that the real one lacks, and can choose the wrong order."], "values": {"band_gap_eV": 0.0}, "structure": {"cell": {"a": 4.816, "c": 23.599}, "sites": [["Ti", "3a", 0, 0, 0], ["Ti", "3a", 0, 0, 0.1272], ["Ti", "3a", 0, 0, 0.5046], ["Fe", "3a", 0, 0, 0.3141], ["Fe", "3a", 0, 0, 0.8141], ["Fe", "9b", 0.1666, 0.8334, 0.3977], ["Fe", "9b", 0.1672, 0.8328, 0.8972], ["Ge", "3a", 0, 0, 0.628]], "relaxed_in": "r²SCAN", "starting_structure": "a guess, made by putting other elements into a known structure and scaling its cell"}, "ground_state": {"method": "r²SCAN", "program": "dft", "energy_above_hull_meV_per_atom": 91, "band_gap_eV": 0.0, "magnetic_order": "ferrimagnetic"}, "notes_on_the_results": {"notes": ["Neither spin has a gap at the Fermi level in HSE06."]}, "run_times": {"this_property": ["HSE06 single point with band energies (12 atoms, 108 k-points, bands at 9 k-points, spin-polarised): 3.0 min on 16 vCPUs (AMD EPYC).", "HSE06 single point (12 atoms, 108 k-points, spin-polarised): 65 s on 16 vCPUs (Intel Xeon).", "Together these used 65 vCPU-minutes."]}}